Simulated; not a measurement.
{"formula": "C4H14N3O12S2Tb", "space_group": "P-1", "property": "relaxed structure and formation energy", "method": {"name": "r²SCAN+rVV10", "program": "our DFT code", "known_error": "On molecular and organic crystals with hydrogen in our tests, none with a Hubbard U, it put 14 formation energies 0.1 eV per atom below their measured enthalpies, and made volumes 5% too small, on average. Its competing phases and elements may have used any of our builds. Put on one zero, their energies agreed within 0.13 meV per atom in nine of ten, but about one magnetic run in fifty ended in another state."}, "notes": ["The hull is built from a list of measured and predicted phases of these elements, in the same method. Most of those were relaxed by a learned potential and then loosely by DFT, which in a few left the potential's cell as it was.", "The formation energy leaves out zero-point energy, which matters with so much hydrogen.", "An organic compound can lie far above the hull and still keep, since its bonds change only over high barriers.", "The groups are judged by their atoms' distances, and leave out bonds to metals.", "A label such as N1 counts that element's sites, in the structure's order.", "Our list of phases has no other structure of this formula, so none was compared.", "Tb is calculated as trivalent, with its 4f electrons held in the core, so their moment and levels are left out. Its PAW file is pslibrary's, regenerated with an added f projector that was set by agreement with VASP.", "Holding 4f in the core leaves false steps in formation energy from one lanthanide to the next. In our tests against measurement, and relative to La₂O₃, the sesquioxides in plain r²SCAN are bound too weakly by 0.4 eV for each Pr, 0.25 for Nd and 0.1 for Sm, and too strongly by up to 0.1 for Tb to Er and 0.2 for Tm. Gd's and Lu's, with 4f in the valence, are 0.15 and 0.2 too weak on that scale. The steps are smaller in alloys. The energy above the hull mostly cancels these steps. A frozen 4f shell overstates the lanthanides' contraction. In our r²SCAN tests against measured cells, insulators' volumes were typically 2% too large with Pr or Nd and 1 to 2% too small with Dy to Tm, against 0.5% too large with Y, La or Lu. Tb's filled 4f level can really lie above the anions' bands, and narrow the gap greatly. Tb₂O₃'s measured optical gap is 3.8 eV (quoted by Gillen et al., arXiv:1208.0503), while in our test HSE06 gave 5.1 with Tb's 4f shell frozen.", "The gap in r²SCAN+rVV10 is usually too narrow, unless a real 4f level lies inside it."], "caution": "Some of these results are doubtful; see the notes after them.", "structure": {"cell": {"a": 7.885, "b": 7.799, "c": 13.814, "alpha": 74.25, "beta": 84.42, "gamma": 66.16}, "sites": [["N", "2i", 0.0216, 0.0763, 0.1089], ["N", "2i", 0.1141, 0.7931, 0.5963], ["N", "2i", 0.3681, 0.355, 0.869], ["H", "2i", 0.012, 0.6745, 0.1047], ["H", "2i", 0.0658, 0.3118, 0.7112], ["H", "2i", 0.0665, 0.4333, 0.3404], ["H", "2i", 0.1101, 0.4154, 0.157], ["H", "2i", 0.103, 0.6121, 0.3853], ["H", "2i", 0.2365, 0.5322, 0.068], ["H", "2i", 0.2294, 0.2685, 0.5], ["H", "2i", 0.2857, 0.8219, 0.3906], ["H", "2i", 0.3075, -0.0311, 0.2703], ["H", "2i", 0.2786, 0.4022, 0.5735], ["H", "2i", 0.3983, 0.9438, 0.9078], ["H", "2i", 0.4247, 0.3333, 0.47], ["H", "2i", 0.4732, 0.7221, 0.3091], ["H", "2i", 0.4672, 0.7285, 0.9717], ["Tb", "2i", 0.2958, 0.7589, 0.7764], ["C", "2i", 0.0669, 0.5783, 0.3206], ["C", "2i", 0.1384, 0.5459, 0.1294], ["C", "2i", 0.3372, 0.2936, 0.5304], ["C", "2i", 0.3832, 0.8508, 0.3334], ["O", "2i", 0.0473, 0.0286, 0.8268], ["O", "2i", 0.0248, 0.8321, 0.6744], ["O", "2i", 0.055, 0.7425, 0.8967], ["O", "2i", 0.0387, 0.7921, 0.5232], ["O", "2i", 0.1514, 0.0084, 0.0566], ["O", "2i", 0.2852, 0.4451, 0.7849], ["O", "2i", 0.2871, 0.7517, 0.599], ["O", "2i", 0.3413, 0.0328, 0.6952], ["O", "2i", 0.3944, 0.1871, 0.9096], ["O", "2i", 0.4233, 0.813, 0.9051], ["O", "2i", 0.4027, 0.3851, 0.2688], ["O", "2i", 0.4246, 0.4513, 0.9103], ["S", "2i", 0.241, 0.5803, 0.2281], ["S", "2i", 0.476, 0.068, 0.6124]], "relaxed_in": "r²SCAN+rVV10", "before_relaxation": {"source": "a measured one from the Crystallography Open Database", "space_group": "P-1", "cell": {"a": 7.97, "b": 7.976, "c": 13.963, "alpha": 75.95, "beta": 87.08, "gamma": 66.17}, "sites": [["N", "2i", 0.0324, 0.0867, 0.1209], ["N", "2i", 0.1288, 0.7738, 0.5873], ["N", "2i", 0.3661, 0.3535, 0.8685], ["H", "2i", 0.0224, 0.6929, 0.1024], ["H", "2i", 0.0327, 0.3136, 0.7084], ["H", "2i", 0.0625, 0.4604, 0.3226], ["H", "2i", 0.1007, 0.4673, 0.1365], ["H", "2i", 0.1264, 0.5806, 0.3776], ["H", "2i", 0.2146, 0.567, 0.0648], ["H", "2i", 0.2403, 0.2907, 0.5121], ["H", "2i", 0.2854, 0.8906, 0.358], ["H", "2i", 0.3054, 0.0396, 0.263], ["H", "2i", 0.3054, 0.3677, 0.5925], ["H", "2i", 0.39, 0.927, 0.904], ["H", "2i", 0.4296, 0.3171, 0.5014], ["H", "2i", 0.4362, 0.8199, 0.2801], ["H", "2i", 0.454, 0.757, 0.9632], ["Tb", "2i", 0.291, 0.7499, 0.7744], ["C", "2i", 0.0828, 0.5763, 0.3143], ["C", "2i", 0.134, 0.5762, 0.1204], ["C", "2i", 0.3469, 0.2819, 0.5484], ["C", "2i", 0.3723, 0.9225, 0.3129], ["O", "2i", 0.0311, 0.0164, 0.8171], ["O", "2i", 0.0345, 0.8125, 0.6617], ["O", "2i", 0.0474, 0.7357, 0.8847], ["O", "2i", 0.0586, 0.7793, 0.5102], ["O", "2i", 0.1597, 0.021, 0.0706], ["O", "2i", 0.2923, 0.4362, 0.7817], ["O", "2i", 0.3001, 0.7275, 0.599], ["O", "2i", 0.3263, 0.0186, 0.6944], ["O", "2i", 0.3861, 0.193, 0.9094], ["O", "2i", 0.4005, 0.8188, 0.9083], ["O", "2i", 0.4029, 0.3788, 0.2569], ["O", "2i", 0.4196, 0.4493, 0.9117], ["S", "2i", 0.2504, 0.5788, 0.2251], ["S", "2i", 0.4652, 0.046, 0.6192]]}}, "values": {"formation_energy_eV_per_atom": -0.677, "energy_above_hull_meV_per_atom": 503, "band_gap_eV": 3.45, "gap_is_direct": false, "least_direct_gap_eV": 3.48, "density_g_per_cm3": 2.31, "volume_Å3_per_atom": 10.39, "magnetic_order_without_4f_moments": "none", "covalent_groups_of_non_metals_per_formula_unit": {"NO3": 3, "C2H6OS": 2, "H2O": 1}, "dimensions_of_bonding": 0, "is_polar": false, "nearest_neighbours_Å": {"H–O": 0.97, "H–C": 1.09, "N–O": 1.21, "O–S": 1.53, "Tb–O": 2.28}, "neighbours": {"N1, N2 and N3": "3 O at 1.21 to 1.28 Å", "H1, H2, H3, H4, H5, H6, H7, H8, H9, H10, H12 and H13": "1 C at 1.09 Å", "H11 and H14": "1 O at 0.97 Å, facing 1 O at 1.85 to 1.89 Å (O–H···O 170 to 173°)", "Tb": "9 O at 2.28 to 2.49 Å", "C1, C2, C3 and C4": "3 H at 1.09 Å and 1 S at 1.78 Å", "O1, O2, O3, O6, O7 and O12": "1 N at 1.27 to 1.28 Å and 1 Tb at 2.42 to 2.49 Å", "O4, O5 and O9": "1 N at 1.21 to 1.22 Å", "O8 and O11": "1 S at 1.53 to 1.54 Å and 1 Tb at 2.28 to 2.29 Å", "O10": "2 H at 0.97 Å (107° apart) and 1 Tb at 2.33 Å", "S1 and S2": "1 O at 1.53 to 1.54 Å and 2 C at 1.78 Å"}, "lowest_mixture_of_other_formulas": [{"formula": "NH4HCO3", "space_group": "Pccn", "share_of_atoms": 0.463, "formation_energy_eV_per_atom": -0.965, "structure_is_from": "the Materials Project"}, {"formula": "(NH4)2SO4", "space_group": "Pna2_1", "share_of_atoms": 0.278, "formation_energy_eV_per_atom": -0.92, "structure_is_from": "the Materials Project"}, {"formula": "Tb2(CO3)3", "space_group": "I2_13", "share_of_atoms": 0.13, "formation_energy_eV_per_atom": -2.482, "structure_is_by_analogy": true}, {"formula": "Tb(CO3)(OH)", "space_group": "P2_12_12_1", "share_of_atoms": 0.065, "formation_energy_eV_per_atom": -2.409, "structure_is_by_analogy": true}, {"formula": "S", "share_of_atoms": 0.037}, {"formula": "C", "share_of_atoms": 0.028}], "energy_above_that_mixture_meV_per_atom": 503}, "measured": ["Measured at 100 K: a = 7.970 Å, b = 7.976 Å, c = 13.963 Å, α = 75.95°, β = 87.08° and γ = 66.17° (Dalton transactions, 2012; COD 7018650). The relaxed volume is 4.9% smaller. In the measured cell, the relaxed fractional coordinates put the farthest atom 0.73 Å from its measured place.", "Measured: volume 10.92 Å³/atom (100 K, diffraction)."], "notes_on_the_results": {"notes": ["DFT reaches this structure both by itself and after a learned potential has taken the relaxation's first steps. No distortion of lower symmetry was looked for, except any that an order of spins or orbitals brings, so the crystal may be unstable against one.", "The crystal's relaxation moved far from the starting structure.", "Through its 3 O, each N shares an edge with 1 Tb. Through its 9 O, Tb shares edges with 3 N. That count leaves out C and S.", "The strongest bonds, judged by their lengths, form separate TbC₄O₁₂N₃H₁₄S₂ groups, and the shortest contact between those is H–O at 1.85 Å. Between atoms other than H it is O–O at 2.82 Å.", "The formation energy is relative to N₂ molecules, H₂ molecules, hcp Tb (taken without spin, though weak 5d moments would lower that metal by about 20 meV per atom in r²SCAN with 4f frozen), graphite, O₂ molecules and orthorhombic S₈.", "No moments survive from a start with parallel spins.", "The band gap is indirect, from Γ to the zone-boundary point k = (0.5, 0, 0). The least direct gap lies at Γ. Here k is in the reciprocal axes of the conventional cell."]}, "run_times": {"relaxation_and_ground_state": ["The learned potential PET-OMat, first guess at the structure, which DFT may not use (72 atoms): 37 s on 4 vCPUs (Intel Xeon).", "Our DFT code, r²SCAN+rVV10 single point, 2 runs (72 atoms, 18 k-points, spin-polarised): 17 to 45 s each on 16 vCPUs.", "Our DFT code, r²SCAN+rVV10 relaxation, 5 runs (72 atoms): from 9 s (18 k-points, 2 steps) to 55 s (18 k-points, 17 steps) on 16 vCPUs (AMD EPYC), summing to 2.2 min.", "Our DFT code, r²SCAN+rVV10 single point with band energies, 2 runs (72 atoms, 18 k-points): 15 s (bands at 29 k-points) and 35 s (bands at 95 k-points) on 16 vCPUs (AMD EPYC).", "Together these used 68 vCPU-minutes."]}}